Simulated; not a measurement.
{"formula": "La6Ag5Zn", "space_group": "Immm", "property": "optical response and colour of a metal", "method": {"name": "r²SCAN", "program": "dft", "known_error": "In our tests on 21 metals, its reflectance near 633 nm missed the measured one by 4 percentage points in the median, but by 19 to 28 in copper, TiN and AuAl₂, and in an earlier test by 38 in VN."}, "notes": ["The spectrum is that of independent particles, without local fields or spin–orbit coupling. The free electrons' damping isn't calculated, but taken as 0.1 eV. The transitions between bands are smeared by 0.1 eV, and their lifetimes, which would smooth peaks and dips, are left out.", "A reflectance is a flat surface's at normal incidence, and the colour is that of its mirror reflection in daylight. They and ε are means over polarisations. The film is free-standing and has that mean ε, and the sunlight is AM1.5G. The sphere is far smaller than the wavelength, and a value for a range is a mean over photon energy. The dip is the lowest clear local minimum from 390 to 750 nm, and its place is only rough.", "r²SCAN puts the filled d bands of Ag too high, so any transitions from them begin too low, in a true metal by some tenths of an eV. r²SCAN misplaces the f levels of La, so the transitions from or to them are unreliable.", "The lowest plasmon is taken as the first energy at which ε₁ rises through zero with an ε₂ under 2, or under 5 if that zero is sharp. The strongest peak of energy loss can lie far higher. Over 8 eV ε₁ often grazes zero, so the plasmon can be many eV wide, and another zero could have counted. Its energy hasn't been tested against measurement."], "structure": {"cell": {"a": 5.395, "b": 7.592, "c": 16.175}, "sites": [["La", "4g", 0, 0.2533, 0], ["La", "8l", 0, 0.2484, 0.3344], ["Ag", "2b", 0, 0.5, 0.5], ["Ag", "4i", 0, 0, 0.1661], ["Ag", "4j", 0.5, 0, 0.3345], ["Zn", "2c", 0.5, 0.5, 0]], "relaxed_in": "r²SCAN", "starting_structure": "a calculated one from the Alexandria database"}, "values": {"unscreened_plasma_energy_of_free_electrons_eV": 3.93, "least_unscreened_plasma_energy_over_polarisations_eV": 3.83, "polarisation_of_plasmon_and_onset": "none, as they are those of the mean ε", "lowest_plasmon_eV": 10.89, "interband_onset_eV": null, "reflectance_percent": {"450 nm": 47, "550 nm": 54, "633 nm": 53, "650 nm": 54}, "permittivity_at_633_nm": {"ε1": -3.6, "ε2": 13}, "dip_in_reflectance": {"wavelength_nm": 580, "reflectance_percent": 52}, "interband_ε2": {"0.5 eV": 45, "0.75 eV": 31, "1 eV": 23, "1.25 eV": 20, "1.5 eV": 17, "2 eV": 13, "3 eV": 7.1, "5 eV": 4.7}, "plasmonic_quality_−ε1/ε2_at_633_nm": 0.26, "colour_CIELAB": {"L*": 79, "a*": -6, "b*": 6, "C*": 8}, "sunlight_absorbed_by_an_opaque_piece_percent": 41, "daylight_through_a_10_nm_film_percent": 32, "width_of_hyperbolic_range_eV": 0.0, "absorption_of_a_small_sphere_in_water_um2_per_um3": {"400 to 700 nm": 27, "700 to 1350 nm": 7.1}, "mean_interband_ε2_from_800_to_2500_nm": 26}, "ground_state": {"method": "r²SCAN", "program": "dft", "energy_above_hull_meV_per_atom": 9, "magnetic_order": "none"}, "notes_on_the_results": {"notes": ["The free electrons' plasma energy is 3.93 eV (4.0 along a, 3.9 along b and 3.8 along c). The mean ε₁ first rises through zero at 3.75 eV, but with an ε₂ of 6.3 that is too damped to count as a plasmon. The lowest zero that is sharp, or has little loss, is the plasmon at 10.89 eV.", "Up to 8 eV, the mean ε₂ of the transitions between bands has a local peak of 8.2 at 5.2 eV. It is already over 1 at 0.3 eV, the lowest energy that is looked at, so no onset is given. A clear window, in which it stays under 1 just above the plasmon, is looked for only where the plasmon lies under 5 eV.", "Between 0.5 and 5 eV, a small sphere of it in water absorbs with its most prominent peak at 4.69 eV, where its cross-section for each volume is 74 μm² per μm³ and ε is −0.61 + 4.9i for the polarisation that absorbs most. The sphere's plasmon needs ε₁ near −3.5 and a small ε₂.", "From 3.69 eV to 3.84 eV, ε₁ is negative for one polarisation and positive for another. But to count as hyperbolic it has to be larger in size than ε₂ in both, and no such range is 0.05 eV wide. Within that stretch it comes nearest at 3.78 eV, where ε is 0.21 + 6.3i along a, −0.21 + 6.2i along b and 0.23 + 6.3i along c."]}, "run_times": {"this_property": ["r²SCAN single point with independent-particle optics (12 atoms, 200 k-points, 100-point k-mesh for the optics, 252 bands, k·p interpolation between the k-points): 4.0 min on 4 vCPUs (AMD EPYC)."]}}